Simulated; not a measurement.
{"formula": "Ac2NiO4", "space_group": "I4/mmm", "property": "band gap", "method": {"name": "HSE06, without phonons or spin–orbit coupling, but for the values that name the coupling", "program": "dft", "known_error": "In our tests on 44 magnetic insulators of 3d metals, HSE06 missed the measured gap, mostly an edge of absorption, by 0.7 eV on average, and was usually too wide."}, "notes": ["Whether the gap is direct is judged in the zone of the magnetic cell, which is twice as large as the crystal's primitive cell and folds its bands.", "Excitations within a partly filled d shell can absorb light far below this gap.", "That is with the moments along c, and is only an estimate, since a magnet's band edges may be other states in the two methods.", "The remaining notes are on the crystal's structure and ground state.", "r²SCAN+U can choose the wrong magnetic order, or give one to a crystal that really has none."], "structure": {"cell": {"a": 3.947, "c": 13.11}, "sites": [["Ni", "2a", 0, 0, 0], ["Ac", "4e", 0, 0, 0.3643], ["O", "4c", 0, 0.5, 0], ["O", "4e", 0, 0, 0.1737]], "relaxed_in": "r²SCAN+U (U = 2.4 eV on Ni)", "starting_structure": "a calculated one from the Alexandria database"}, "values": {"band_gap_eV": 3.01, "gap_type": "indirect", "least_direct_gap_eV": 3.45, "band_gap_with_spin_orbit_eV": 3.03, "sizes_of_the_largest_moments_within_atomic_spheres_μB": {"Ni": 1.64}}, "ground_state": {"method": "r²SCAN+U", "program": "dft", "energy_above_hull_meV_per_atom": 0, "band_gap_eV": 2.16, "band_gap_with_spin_orbit_eV": 2.19, "magnetic_order": "antiferromagnetic"}, "notes_on_the_results": {"notes": ["The gap with spin–orbit coupling is HSE06's, plus the 0.02 eV that the coupling adds to the gap in r²SCAN+U on this structure."]}, "run_times": {"this_property": ["HSE06 single point with band energies (14 atoms, 36 k-points, bands at 3 k-points, spin-polarised): 53 s on 32 vCPUs (Intel Xeon)."]}}